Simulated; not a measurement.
{"material": "amorphous SiO₂/largely crystalline HfO₂ with an oxide layer of W", "family": "dipole layers between amorphous silica and largely crystalline hafnia", "design": {"dopant": "W", "codopant": null, "share": 50}, "added_cations_1e14_per_cm2": {"W": 7.26}, "method": "Learned potentials made this structure. NEP89 quenched the two films, and PET-MAD relaxed them, and then, with every mass set to 25 u, melted the middle of the stack at 5000 K, held it at 3200 K for 4.5 ps, cooled it to 1400 K in 9 ps and then to 100 K, and relaxed it. r²SCAN at 500 eV (PAW, Γ point, dipole correction) then relaxed it for up to 12 steps, towards 0.12 eV/Å. Atoms tagged 0 stayed where the potentials put them, and those tagged 2 moved as one body. The undoped stacks' and crystalline oxides' values were calculated beforehand in the DFT code, with the same PAW files. A threshold shift is the vacuum step of a blank, which is the same stack with a layer of HfO₂, less this stack's.", "check_against_measurements": "This method missed its check: for six elements, differences between mean shifts were 0.32 V off, where 0.25 was allowed and predicting no change gives 0.44. That supports a large change's direction, and not its size. The other quantities are unchecked. No measured shift was compared for W.", "limits": "There is no silicon channel, gate metal or fixed charge, and the layer was put at the interface by hand. The potentials have no explicit long-range electrostatics. PET-MAD's energies favour large dipoles more than r²SCAN's do, so it probably exaggerates differences between layers. The slab's free faces can set its gap. The melt's height is fixed by an assumed volume for each oxide, which the added thickness mostly repeats.", "note": "This is one small glass. Its step scatters from glass to glass by 0.6 to 1.2 V, depending on the layer, so only the mean of many is a prediction. A state's shares are as the DFT code divides it among the atoms, and another division would give other shares.", "zero_of_the_shifts": "The blank only adds HfO₂ to HfO₂, which should shift nothing, yet its vacuum step lies 0.26 ± 0.05 V from that of the stack with no layer, for an unknown cause. So the zero of these shifts is unsure by about that much, and those from the blank were mostly more negative than the measured ones. This layer's mean shift is negative from the blank and positive from the stack with no layer, so the calculation doesn't show which way it moves a threshold.", "threshold_shift_of_all_cells_V": {"mean": -0.239, "standard_error": 0.08, "cells": 127, "mean_from_the_stack_with_no_layer": 0.022}, "r2SCAN": {"vacuum_step_hafnia_less_silica_eV": -1.202, "slab_gap_eV": 2.748, "highest_filled_state_shares": {"Si": 0.0, "O": 0.95, "Hf": 0.05, "W": 0.0}, "lowest_empty_state_shares": {"Si": 0.0, "O": 0.36, "Hf": 0.04, "W": 0.6}, "threshold_shift_V": -0.89, "largest_force_left_eV_per_angstrom": 0.099, "dopants": {"W": {"effective_coordination_number": 4.45, "oxygen_bond_angstrom": 1.834, "share_of_its_oxygens_on_Si": 0.14, "share_of_its_oxygens_on_Hf": 0.63}}, "Si_O_Si_bridges": 44, "oxygens_on_one_Si": 8, "O_O_bonds": 0}, "structure_from_the_learned_potentials": {"cell_angstrom": [10.5, 10.5, 31.0], "elements": "Si O Si Si Si O O O O Si O O Si O O O O O Si O O Si O O Si Si O Si O Si O O O O Si O O Si O Si O O O Si Si O Si Si Si O Si O O O Si O O O O O O O O Si O O O O O Si O O O Hf Hf Hf Hf Hf Hf O Hf O Hf O O O O O Hf Hf O O O O Hf O O O Hf O O O O O Hf O O O O Hf Hf Hf Hf O O O O O O O O Hf O Hf O O O Hf O O O O Hf O O O O Hf O Hf O O Hf O W W O O O W O O W O O O W W O O O O O O O O O O O O W O O W O O", "tags": "11110110001110111110001100100110001001000111100100111100011001000011011112122121111121212221122221111212121121221211221111211221112211222222122211111111111111111111111111111111", "positions_angstrom": [[8.366, 8.611, 12.176], [9.372, 9.791, 12.64], [7.072, 6.201, 13.367], [2.673, 7.951, 9.457], [8.864, 7.868, 6.539], [10.073, 1.957, 12.132], [1.868, 7.795, 10.847], [5.533, 2.681, 6.876], [7.373, 4.471, 6.236], [2.384, 2.802, 9.092], [9.336, 2.809, 17.986], [9.26, 3.926, 10.482], [5.595, 4.276, 11.904], [10.433, 10.126, 8.767], [3.369, 9.422, 9.436], [9.04, 1.408, 9.954], [8.692, 8.273, 10.611], [3.271, 1.671, 9.851], [7.705, 7.511, 9.562], [9.747, 3.645, 5.587], [7.304, 3.575, 8.68], [9.928, 2.061, 5.967], [7.047, 4.763, 12.561], [0.123, 5.944, 15.195], [4.35, 5.27, 8.996], [6.373, 3.944, 7.386], [4.07, 8.348, 11.887], [0.784, 9.171, 7.755], [3.167, 4.187, 8.877], [3.04, 4.842, 13.444], [2.134, 3.529, 13.612], [6.188, 0.344, 5.857], [8.029, 0.079, 7.703], [1.421, 7.861, 8.44], [10.04, 2.521, 10.629], [2.064, 2.247, 7.628], [4.922, 0.519, 8.21], [5.1, 1.294, 12.343], [10.311, 8.581, 6.618], [8.949, 4.845, 6.369], [3.718, 6.763, 9.075], [2.745, 5.863, 12.209], [5.802, 6.848, 12.602], [8.491, 4.561, 9.227], [4.154, 0.328, 9.631], [1.906, 10.106, 7.072], [2.13, 1.106, 6.495], [10.028, 0.691, 13.147], [5.07, 1.144, 6.71], [5.334, 5.141, 7.727], [5.661, 8.14, 11.645], [2.807, 5.794, 14.764], [5.012, 0.277, 11.039], [7.828, 5.92, 9.758], [7.746, 10.481, 6.097], [3.649, 1.097, 5.911], [9.071, 6.394, 5.864], [5.121, 4.922, 10.453], [3.794, 1.301, 13.279], [9.815, 1.931, 7.596], [0.899, 1.515, 5.496], [5.661, 2.663, 11.687], [9.45, 4.824, 7.926], [9.256, 0.728, 8.535], [8.181, 7.773, 8.024], [7.981, 8.925, 5.657], [4.568, 4.415, 13.162], [6.815, 9.145, 12.239], [8.751, 1.072, 5.38], [2.69, 7.489, 12.188], [6.177, 7.9, 10.08], [1.001, 2.807, 9.97], [1.788, 6.434, 21.811], [7.106, 9.238, 25.191], [2.321, 1.783, 14.538], [8.856, 6.654, 24.092], [5.354, 1.402, 24.09], [5.397, 7.621, 20.189], [5.354, 6.651, 24.093], [7.146, 0.617, 16.517], [3.515, 5.109, 21.436], [5.328, 6.327, 21.895], [9.067, 2.35, 20.122], [1.817, 4.547, 17.582], [1.853, 0.033, 25.561], [5.918, 0.79, 19.636], [0.109, 5.245, 23.613], [0.103, 8.334, 20.616], [0.106, 9.241, 25.192], [1.854, 6.652, 24.097], [0.102, 10.494, 23.608], [3.41, 3.756, 19.59], [0.674, 2.633, 15.848], [3.603, 10.49, 23.606], [0.106, 3.988, 25.194], [7.106, 2.515, 23.802], [1.853, 2.839, 25.617], [2.042, 9.222, 21.67], [7.102, 4.848, 21.523], [10.006, 6.144, 19.824], [8.909, 6.403, 22.005], [8.856, 8.089, 25.619], [1.884, 3.895, 21.763], [5.354, 0.031, 25.562], [7.1, 10.391, 21.272], [0.106, 7.771, 23.802], [1.488, 9.182, 18.617], [3.599, 1.356, 20.184], [8.853, 0.031, 25.566], [3.811, 10.288, 21.512], [8.856, 1.403, 24.091], [3.606, 9.238, 25.19], [0.101, 10.141, 21.585], [1.855, 8.092, 25.62], [5.446, 1.236, 21.953], [8.908, 3.862, 21.606], [7.107, 10.488, 23.606], [3.604, 7.764, 23.804], [2.092, 0.175, 16.184], [5.166, 2.897, 18.202], [5.562, 7.149, 18.141], [1.827, 2.352, 20.449], [0.105, 2.522, 23.799], [8.053, 9.799, 17.958], [0.218, 1.057, 20.194], [7.106, 7.765, 23.803], [8.852, 5.28, 25.563], [2.09, 7.912, 20.146], [8.656, 9.028, 21.555], [7.256, 6.337, 20.156], [5.355, 2.839, 25.616], [3.601, 5.238, 23.61], [0.082, 5.07, 21.452], [7.07, 3.103, 20.134], [7.103, 5.239, 23.608], [3.604, 2.516, 23.802], [5.353, 5.28, 25.566], [3.604, 3.987, 25.193], [8.857, 2.839, 25.619], [1.852, 1.404, 24.088], [4.534, 5.244, 16.872], [5.355, 8.09, 25.617], [7.105, 3.986, 25.191], [1.855, 5.282, 25.573], [5.906, 7.22, 16.366], [7.3, 1.424, 14.929], [6.257, 0.894, 13.512], [8.265, 0.569, 19.475], [0.999, 0.579, 13.721], [3.663, 3.916, 17.531], [9.015, 1.203, 14.363], [5.524, 9.112, 21.701], [0.558, 3.111, 17.53], [0.275, 3.624, 19.841], [7.067, 8.835, 19.656], [7.153, 8.491, 16.516], [8.846, 7.572, 20.232], [0.999, 9.482, 16.888], [3.581, 6.46, 19.953], [1.875, 1.129, 22.05], [9.113, 8.123, 18.509], [7.021, 3.069, 15.21], [1.952, 7.612, 16.793], [1.906, 7.95, 13.516], [8.351, 7.205, 13.052], [1.655, 1.953, 18.268], [3.416, 2.824, 16.155], [8.79, 1.123, 21.926], [3.829, 8.962, 19.91], [5.19, 3.826, 21.398], [5.25, 2.399, 19.997], [9.909, 10.316, 17.219], [0.283, 8.64, 15.376], [1.425, 7.044, 15.141], [4.608, 8.023, 15.614], [6.747, 6.159, 14.982]]}, "structure_after_r2SCAN": {"cell_angstrom": [10.5, 10.5, 31.0], "elements": "Si O Si Si Si O O O O Si O O Si O O O O O Si O O Si O O Si Si O Si O Si O O O O Si O O Si O Si O O O Si Si O Si Si Si O Si O O O Si O O O O O O O O Si O O O O O Si O O O Hf Hf Hf Hf Hf Hf O Hf O Hf O O O O O Hf Hf O O O O Hf O O O Hf O O O O O Hf O O O O Hf Hf Hf Hf O O O O O O O O Hf O Hf O O O Hf O O O O Hf O O O O Hf O Hf O O Hf O W W O O O W O O W O O O W W O O O O O O O O O O O O W O O W O O", "tags": "11110110001110111110001100100110001001000111100100111100011001000011011112122121111121212221122221111212121121221211221111211221112211222222122211111111111111111111111111111111", "positions_angstrom": [[8.561, 8.62, 12.069], [9.574, 9.778, 12.547], [7.394, 6.122, 13.117], [2.681, 7.955, 9.459], [8.864, 7.868, 6.539], [10.132, 1.979, 12.1], [1.975, 7.802, 10.904], [5.533, 2.681, 6.876], [7.373, 4.471, 6.236], [2.384, 2.802, 9.092], [9.862, 2.892, 17.606], [9.284, 3.931, 10.459], [5.815, 4.239, 11.74], [10.433, 10.126, 8.767], [3.369, 9.428, 9.455], [9.044, 1.411, 9.953], [8.801, 8.338, 10.488], [3.285, 1.663, 9.863], [7.761, 7.521, 9.545], [9.747, 3.645, 5.587], [7.304, 3.575, 8.68], [9.928, 2.061, 5.967], [7.301, 4.703, 12.313], [0.506, 5.773, 15.473], [4.35, 5.27, 8.996], [6.373, 3.944, 7.386], [4.248, 8.344, 11.926], [0.784, 9.171, 7.755], [3.167, 4.187, 8.877], [3.324, 4.765, 13.26], [2.409, 3.456, 13.253], [6.188, 0.344, 5.857], [8.029, 0.079, 7.703], [1.421, 7.861, 8.44], [10.055, 2.531, 10.602], [2.064, 2.247, 7.628], [4.922, 0.519, 8.21], [5.417, 1.279, 12.15], [10.311, 8.581, 6.618], [8.949, 4.845, 6.369], [3.718, 6.763, 9.075], [3.042, 5.841, 12.082], [6.053, 6.789, 12.504], [8.497, 4.564, 9.221], [4.175, 0.323, 9.619], [1.906, 10.106, 7.072], [2.13, 1.106, 6.495], [10.264, 0.668, 13.033], [5.07, 1.144, 6.71], [5.334, 5.141, 7.727], [5.823, 8.132, 11.638], [3.093, 5.617, 14.648], [5.211, 0.239, 10.895], [7.875, 5.935, 9.773], [7.746, 10.481, 6.097], [3.649, 1.097, 5.911], [9.071, 6.394, 5.864], [5.207, 4.93, 10.381], [4.135, 1.245, 13.094], [9.815, 1.931, 7.596], [0.899, 1.515, 5.496], [5.9, 2.644, 11.441], [9.45, 4.824, 7.926], [9.256, 0.728, 8.535], [8.181, 7.773, 8.024], [7.981, 8.925, 5.657], [4.867, 4.347, 13.056], [7.0, 9.111, 12.237], [8.751, 1.072, 5.38], [2.885, 7.452, 12.182], [6.253, 7.936, 10.055], [1.008, 2.817, 9.947], [2.443, 6.406, 21.283], [7.783, 9.22, 24.686], [2.633, 1.744, 14.247], [9.533, 6.636, 23.588], [6.031, 1.384, 23.585], [6.034, 7.616, 19.768], [6.031, 6.633, 23.589], [7.385, 0.64, 16.308], [4.159, 5.076, 20.941], [6.014, 6.279, 21.407], [9.705, 2.352, 19.692], [2.42, 4.632, 17.188], [2.53, 0.015, 25.056], [6.583, 0.754, 19.134], [0.786, 5.227, 23.108], [0.774, 8.267, 20.174], [0.782, 9.223, 24.687], [2.531, 6.634, 23.592], [0.778, 10.476, 23.103], [3.982, 3.792, 19.112], [1.11, 2.73, 15.483], [4.28, 10.472, 23.101], [0.782, 3.97, 24.689], [7.783, 2.497, 23.297], [2.529, 2.821, 25.113], [2.717, 9.172, 21.171], [7.748, 4.835, 21.035], [10.657, 6.135, 19.286], [9.591, 6.39, 21.508], [9.533, 8.072, 25.114], [2.531, 3.862, 21.308], [6.031, 0.013, 25.058], [7.757, 10.378, 20.83], [0.783, 7.753, 23.297], [2.043, 9.445, 18.345], [4.25, 1.368, 19.672], [9.53, 0.013, 25.062], [4.444, 10.283, 21.002], [9.533, 1.385, 23.587], [4.282, 9.22, 24.686], [0.781, 10.111, 21.085], [2.532, 8.074, 25.116], [6.112, 1.219, 21.447], [9.556, 3.864, 21.139], [7.784, 10.47, 23.102], [4.281, 7.746, 23.3], [2.501, 0.156, 15.812], [5.74, 2.865, 17.724], [6.209, 7.089, 17.764], [2.477, 2.354, 19.963], [0.781, 2.504, 23.294], [8.52, 9.842, 17.566], [0.857, 1.086, 19.745], [7.783, 7.747, 23.298], [9.529, 5.262, 25.059], [2.75, 7.901, 19.608], [9.319, 9.005, 21.046], [7.943, 6.335, 19.671], [6.032, 2.821, 25.111], [4.278, 5.22, 23.106], [0.743, 5.081, 20.964], [7.711, 3.1, 19.638], [7.779, 5.221, 23.103], [4.281, 2.498, 23.298], [6.03, 5.262, 25.061], [4.28, 3.969, 24.689], [9.533, 2.821, 25.115], [2.529, 1.386, 23.583], [5.108, 5.239, 16.46], [6.032, 8.072, 25.112], [7.782, 3.968, 24.687], [2.532, 5.264, 25.068], [6.463, 7.229, 16.003], [7.618, 1.47, 14.746], [6.62, 0.964, 13.29], [8.906, 0.564, 19.08], [1.288, 0.542, 13.428], [4.212, 3.918, 17.09], [9.356, 1.138, 14.345], [6.154, 9.101, 21.245], [1.072, 3.256, 17.155], [0.915, 3.652, 19.379], [7.678, 8.828, 19.19], [7.715, 8.509, 16.079], [9.522, 7.554, 19.72], [1.403, 9.563, 16.659], [4.252, 6.462, 19.489], [2.565, 1.082, 21.534], [9.784, 8.233, 18.041], [7.406, 3.127, 15.01], [2.435, 7.568, 16.802], [2.157, 7.776, 13.572], [8.642, 7.153, 12.818], [2.193, 2.05, 17.794], [3.918, 2.825, 15.718], [9.447, 1.109, 21.464], [4.49, 8.964, 19.397], [5.825, 3.791, 20.893], [5.925, 2.364, 19.489], [10.373, 10.498, 16.855], [0.661, 8.476, 15.35], [1.807, 6.87, 15.244], [5.118, 8.004, 15.298], [7.234, 6.034, 14.74]]}, "run_times": ["melt and quench of 2 cells with the learned potential PET-MAD, 64 runs (176 atoms): 2,266 to 5,828 s each on 4 vCPUs (AMD EPYC, Intel Xeon).", "r²SCAN relaxation, 126 runs (176 atoms): 113 to 816 s each on 16 vCPUs (AMD EPYC, Intel Xeon).", "HSE06 single point, 4 runs (176 atoms): 574 to 992 s each on 16 vCPUs (AMD EPYC, Intel Xeon).", "r²SCAN relaxation (176 atoms): 554 s on 16 vCPUs (AMD EPYC)."]}